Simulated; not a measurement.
{"formula": "Ca4Ga3Si", "space_group": "Pmm2", "property": "orbital make-up of the electronic states", "method": {"name": "r²SCAN, with Löwdin's projections of the states", "program": "our DFT code", "known_error": "In our tests on 61 crystals, our DFT code and VASP agreed within 0.05 eV on a centre and 1 point on a share nine times in ten, but another choice of orbitals often changes a share by 10 to 60% of itself, and typically moves a centre by 0.1 eV, or by 0.3 for an early metal's d and 0.7 for a metal's p."}, "notes": ["Our DFT code projects the states on free atoms' orbitals, made orthogonal by Löwdin's method, and our own script averages over energy, so counts and shares are approximate.", "A shell's centre is the mean energy of the middle 80% of its filled states, over all its element's atoms, and its marks are the means around their 10% and 90% points. Its count includes its share of the bonds, so a formally empty shell has one too.", "Energies are from the Fermi level, and states are counted down to −17 eV. A shell may have gaps between its marks, so its centre is a mean and needn't be a level. Weight in a distant band can pull a mark far out, and the centre too.", "Densities of states are of both spins, and are converged to about 5%, except beside narrow peaks and in dips. Those at the Fermi level are averaged over about 0.1 eV, so beside a steep edge they take in its tail.", "The rest of the states lies in shells that aren't named, such as most elements' outer s, or in no orbital, as between the atoms. Most metals' empty p shells aren't projected on, so their neighbours' counts and shares take in part of that weight.", "The empty d shell of Ca is projected on for the shares, and not for the counts.", "The d shell of Ca is wide enough to take in part of the neighbours' states, so its weight at the Fermi level can be too high."], "structure": {"cell": {"a": 4.182, "b": 4.443, "c": 11.055}, "sites": [["Ca", "1a", 0, 0, 0], ["Ca", "1b", 0, 0.5, 0.499], ["Ca", "1c", 0.5, 0, 0.279], ["Ca", "1d", 0.5, 0.5, 0.7849], ["Ga", "1a", 0, 0, 0.7055], ["Ga", "1b", 0, 0.5, 0.206], ["Ga", "1c", 0.5, 0, 0.5769], ["Si", "1d", 0.5, 0.5, 0.0727]], "relaxed_in": "r²SCAN", "starting_structure": "a calculated one from the Alexandria database"}, "values": {"filled_shells": {"Ga 4s": {"electrons_per_atom": 1.4, "centre_eV": -6.01, "lower_mark_eV": -8.4, "upper_mark_eV": -2.6}, "Ga 4p": {"electrons_per_atom": 2.9, "centre_eV": -1.72, "lower_mark_eV": -5.5, "upper_mark_eV": -0.3}, "Si 3p": {"electrons_per_atom": 3.7, "centre_eV": -2.02, "lower_mark_eV": -4.9, "upper_mark_eV": -0.7}}, "states_at_the_fermi_level_per_eV_per_atom": 0.54, "mean_states_per_eV_per_atom_in_ranges_from_the_fermi_level": {"−1.5 to 0 eV": 0.63, "−0.3 to 0 eV": 0.6, "0 to 0.3 eV": 0.47, "0 to 1.5 eV": 0.47}, "shares_at_the_fermi_level_percent": {"Ga 4p": 49, "Ca 3d": 37, "Si 3p": 6, "Ga 4s": 2, "the rest": 6}, "states_at_the_fermi_level_per_eV_per_atom_of_its_element": {"Ca 3d": 0.4, "Ga 4s": 0.024, "Ga 4p": 0.7, "Si 3p": 0.26}}, "ground_state": {"method": "r²SCAN", "program": "our DFT code", "energy_above_hull_meV_per_atom": 9, "magnetic_order": "none"}, "notes_on_the_results": {"notes": ["Within 1.5 eV of the Fermi level the density of states, per eV and atom and averaged over about 0.1 eV, is highest (0.74) at −0.75 eV. It stays above half of that from −2.33 to +0.28 eV, which reaches beyond those 1.5 eV. Within 1.5 eV of the Fermi level it is lowest (0.29) at +0.50 eV."]}, "run_times": {"this_property": ["Our DFT code, r²SCAN single point with density of states, 2 runs (8 atoms, 288 k-points, 1,440-point k-mesh for the density of states): 38 to 40 s each on 16 vCPUs (AMD EPYC).", "Of these, the runs added for the analysis of the shells (methods run: r²SCAN) used 10 vCPU-minutes.", "Of these, the runs added for the analysis of the Fermi level (methods run: r²SCAN) used 11 vCPU-minutes.", "A calculation may also rest on runs that weren't added for it."]}}